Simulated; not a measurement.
{"formula": "SrGa2O4", "space_group": "P2_1/c", "property": "Bader charges", "method": {"name": "r²SCAN, with Bader's analysis of the density", "program": "our DFT code", "known_error": "In our tests on over 100 crystals, our DFT code's and VASP's mean charges of an element differed by 0.01 e in the median, and by about 0.3 e at most, in perchlorates, where our DFT code's match a calculation with all the electrons."}, "notes": ["A Bader charge is not an oxidation state: in a salt it's usually smaller, and in an alloy it also counts how the atoms share the space.", "Our own script averages the atoms' charges, and gives any maximum of the density on a bond between two like atoms of a non-metal or metalloid to those atoms.", "The remaining notes are on the crystal's structure and ground state.", "The gap in r²SCAN is typically 20 to 30% too narrow, by our tests."], "structure": {"cell": {"a": 8.387, "b": 8.99, "c": 10.687, "beta": 93.98}, "sites": [["Sr", "4e", 0.0041, 0.2119, 0.3692], ["Sr", "4e", 0.4639, 0.7374, 0.151], ["Ga", "4e", 0.1777, 0.0559, 0.1402], ["Ga", "4e", 0.2201, 0.5645, 0.3697], ["Ga", "4e", 0.2945, 0.1078, 0.6206], ["Ga", "4e", 0.3043, 0.5948, 0.8901], ["O", "4e", 0.0212, 0.0114, 0.8203], ["O", "4e", 0.1524, 0.2439, 0.076], ["O", "4e", 0.2173, 0.5647, 0.0419], ["O", "4e", 0.2261, 0.7495, 0.2926], ["O", "4e", 0.2594, 0.5859, 0.5395], ["O", "4e", 0.2829, 0.0792, 0.2983], ["O", "4e", 0.3516, 0.0585, 0.7859], ["O", "4e", 0.4903, 0.161, 0.5669]], "relaxed_in": "r²SCAN", "starting_structure": "a calculated one from the Materials Project"}, "values": {"mean_charges_e": {"Sr": 1.66, "Ga": 1.91, "O": -1.37}, "mean_basin_volumes_Å3": {"Sr": 17.5, "Ga": 8.9, "O": 16.3}}, "ground_state": {"method": "r²SCAN", "program": "our DFT code", "energy_above_hull_meV_per_atom": 0, "magnetic_order": "none"}, "run_times": {"this_property": ["Our DFT code, r²SCAN single point with Bader charges (56 atoms, 54 k-points): 47 s on 16 vCPUs (AMD EPYC)."]}}